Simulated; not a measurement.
{"formula": "Ca2Zn7", "space_group": "R-3m", "property": "electric field gradients and quadrupole couplings", "method": {"name": "r²SCAN", "program": "dft", "known_error": "In our tests on 74 crystals, 83 quadrupole couplings of various elements lay typically 10% from the measured ones, and within 25% four times in five, though small ones can be far off."}, "caution": "Some of these results are doubtful; see the notes after them.", "values": {"sites": null}, "structure": {"cell": {"a": 5.4, "c": 38.175}, "sites": [["Ca", "6c", 0, 0, 0.3491], ["Ca", "6c", 0, 0, 0.4468], ["Zn", "3a", 0, 0, 0], ["Zn", "6c", 0, 0, 0.112], ["Zn", "6c", 0, 0, 0.2208], ["Zn", "9d", 0.5, 0, 0.5], ["Zn", "18h", 0.1653, 0.8347, 0.724]], "relaxed_in": "r²SCAN", "starting_structure": "a calculated one from the Alexandria database"}, "ground_state": {"method": "r²SCAN", "program": "dft", "energy_above_hull_meV_per_atom": 6, "magnetic_order": "none"}, "notes_on_the_results": {"notes": ["The gradients are for atoms at rest. Vzz is the tensor's principal value of largest size, in 10²¹ V/m², and η its asymmetry. C_Q is the size of eQVzz/h, for ⁶⁷Zn, which has spin 5/2 and Q = +122 mb (Stone, IAEA, INDC(NDS)-0833, 2021). A site's number counts its element's sites in the structure's order. None is given as a value, since a gradient at Zn didn't settle.", "The gradient at Zn1 didn't settle, since its Vzz of about +0.05 changes by 0.04 on a coarser mesh of k-points.", "At Zn2, Vzz = −3.25 along c and η = 0, so ⁶⁷Zn has C_Q = 9.59 MHz and its highest NQR line at 2.88 MHz.", "At Zn3, Vzz = −2.77 along c and η = 0, so ⁶⁷Zn has C_Q = 8.18 MHz and its highest NQR line at 2.45 MHz.", "At Zn4, Vzz = −1.54 along c and η = 0.51, so ⁶⁷Zn has C_Q = 4.53 MHz and its highest NQR line at 1.30 MHz.", "At Zn5, Vzz = −1.11 at 29° to its shortest bond (to Zn) and η = 0.37, so ⁶⁷Zn has C_Q = 3.28 MHz and its highest NQR line at 0.960 MHz.", "Vzz at other sites: Ca1 −0.09, Ca2 +1.05. Vzz at Ca1 is unsure, since it changes much with the k-points.", "At another element's site that isn't called unsure, a coarser mesh of k-points may change the gradient by up to a quarter, or by 0.04 × 10²¹ V/m² where it is small."]}, "run_times": {"this_property": ["r²SCAN single point with electric field gradients, 2 runs (18 atoms): 15 s (392 k-points) and 33 s (722 k-points) on 16 vCPUs."]}}